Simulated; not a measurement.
{"material": "amorphous Al₄₃Ge₄₂Si₁₀Ga₅ oxide", "nominal_atomic_percent": {"Al": 15.58, "Ga": 1.81, "Ge": 15.22, "O": 63.77, "Si": 3.62}, "how_its_cells_were_made": "The learned potential PET-MAD-S 1.6 cooled 6 melts of about 101 atoms (starting temperature 3300 to 3800 K) at 72 to 84 K/ps, with its pressure corrected to DFT's, to 45% of their starting temperature, and then to 300 K in a few ps. VASP, in r²SCAN+rVV10 without spin, then relaxed each glass's atoms and volume at 0 K. Springs kept the hot anions from pairing. So fast a quench leaves more disorder than a real glass has, and the composition may really crystallise or unmix.", "cell": "Number 6 of 6. One cell's values scatter about the glass's.", "atoms_in_the_cell": {"Al": 16, "Ga": 2, "Ge": 15, "O": 65, "Si": 4}, "structure": {"method": "A learned potential's quench, last relaxed in r²SCAN+rVV10 by our DFT code.", "cubic_cell_side_angstrom": 11.163, "positions_angstrom": {"Al": [[4.4, 5.38, 2.14], [4.61, 7.04, 8.5], [6.28, 5.0, 10.55], [11.15, 1.35, 10.75], [1.83, 9.07, 6.01], [6.51, 5.25, 4.43], [3.14, 10.44, 8.55], [2.41, 0.27, 0.47], [10.64, 9.89, 4.48], [2.83, 2.35, 3.2], [4.74, 9.39, 6.31], [5.82, 0.66, 7.83], [8.64, 6.16, 0.37], [4.56, 9.04, 10.54], [3.21, 4.82, 9.21], [2.83, 2.06, 9.11]], "Ga": [[1.91, 3.19, 6.28], [8.72, 0.25, 8.83]], "Ge": [[10.79, 4.19, 0.51], [5.58, 9.39, 2.36], [9.15, 10.15, 0.27], [8.14, 3.65, 2.15], [4.07, 3.05, 0.8], [1.79, 6.2, 6.66], [6.9, 7.73, 6.33], [0.57, 0.57, 7.17], [1.79, 7.65, 9.07], [7.79, 10.74, 5.62], [7.48, 8.06, 9.38], [8.45, 8.66, 2.58], [6.02, 2.12, 10.04], [5.03, 2.7, 5.29], [2.68, 9.9, 3.62]], "O": [[10.67, 0.25, 3.62], [7.53, 2.0, 2.07], [2.34, 9.06, 7.78], [7.65, 4.78, 0.82], [10.87, 3.0, 10.44], [0.56, 0.85, 1.22], [5.14, 4.58, 0.7], [2.27, 0.67, 7.88], [7.96, 7.92, 7.71], [0.71, 6.92, 7.9], [4.95, 5.56, 9.41], [4.75, 10.39, 7.75], [3.6, 10.52, 10.29], [5.56, 8.86, 0.73], [8.46, 9.47, 9.88], [8.51, 7.62, 1.22], [5.78, 8.37, 9.33], [5.15, 7.69, 6.87], [2.01, 5.98, 10.14], [6.84, 8.61, 3.3], [7.4, 6.51, 5.32], [5.68, 11.12, 2.47], [2.25, 7.44, 5.61], [3.59, 3.78, 2.41], [4.66, 1.66, 8.91], [2.59, 3.46, 8.04], [6.94, 0.75, 9.4], [3.26, 6.38, 1.33], [1.7, 1.13, 10.22], [10.49, 0.55, 8.41], [9.86, 3.53, 1.85], [2.22, 0.42, 3.37], [0.54, 2.01, 6.25], [7.58, 0.16, 7.27], [3.24, 2.67, 5.01], [9.82, 8.6, 3.56], [3.27, 3.39, 10.38], [3.15, 1.59, 1.42], [7.47, 0.65, 4.32], [7.75, 4.3, 3.67], [4.0, 8.98, 3.0], [1.28, 4.81, 5.85], [7.51, 6.48, 10.16], [1.19, 9.19, 4.14], [5.41, 5.96, 3.34], [9.28, 9.98, 5.66], [6.79, 3.58, 9.65], [5.37, 2.16, 3.63], [0.54, 10.28, 6.19], [1.21, 4.67, 1.12], [3.36, 9.91, 5.38], [8.16, 10.21, 1.66], [5.65, 4.25, 5.63], [3.51, 7.93, 9.64], [0.96, 8.83, 10.07], [6.46, 9.44, 5.74], [2.05, 9.81, 1.16], [3.18, 6.07, 7.83], [10.61, 9.48, 0.85], [5.49, 1.4, 6.3], [5.41, 1.92, 0.45], [10.16, 5.66, 11.01], [0.93, 7.34, 1.06], [1.08, 2.53, 3.23], [9.5, 0.52, 10.65]], "Si": [[0.62, 1.05, 2.86], [1.86, 6.08, 0.66], [0.89, 8.85, 0.54], [6.55, 1.18, 3.07]]}}, "density": {"method": "The volume that VASP's r²SCAN+rVV10 gave after the learned potential's quench.", "known_error": "It was 4% from the measured density (root mean square) in 45 oxide glasses and dense films.", "g_per_cm3": 3.36}, "thermal_conductivity": {"method": "Calculated by the harmonic theory of Allen and Feldman, in r²SCAN+rVV10 without spin, by our plane-wave PAW DFT code. That relaxed the cell's atoms again at its volume, to 0.003 eV/Å, and found its force constants by perturbation theory, at 500 eV and Γ. They were interpolated to 4×4×4 wavevectors, with the long-ranged forces of the Born charges. A mode's diffusivity sums its couplings to the others by the heat flux, and we gave that sum's delta function a Gaussian's standard deviation of 1.3 meV, which is four spacings of the lower half of the modes. The modes have Bose–Einstein statistics, and the structure is frozen at every temperature. Anharmonicity, the long free paths of sound waves, any electrons' heat and a film's interfaces are left out.", "known_error": "It usually reads low, and it failed its check on films. For about 55 bulk oxide glasses at room temperature, it gave a median 0.8 of the measured value, and 0.65 to 1.1 for eight in ten. About a quarter of those were measured as diffusivities, which we multiplied by our own heat capacities. For 19 oxide and nitride films the median was 0.8 too, but that range was 0.5 to 1.6, and it predicted the changes between one laboratory's films no better than assuming none. In–Zn and In–Ga–Zn oxides read 0.45 to 0.75, and no oxide of Hf or Zr could be checked. Other temperatures are nearly unchecked, and the cold values can be much lower still, as Si₃N₄'s was at 100 K.", "at_300_k_w_per_m_k": 0.743, "along_x_y_and_z_at_300_k_w_per_m_k": [0.735, 0.799, 0.696], "by_temperature_w_per_m_k": {"100 K": 0.382, "150 K": 0.526, "200 K": 0.624, "250 K": 0.693, "300 K": 0.743, "400 K": 0.809, "500 K": 0.847, "600 K": 0.871}}, "dielectric_response": {"method": "Perturbation theory in r²SCAN+rVV10 by our DFT code, on a shifted 2×2×2 mesh, with the ions' part from the harmonic modes at Γ. One soft mode can dominate that part in a cell.", "known_error": "These weren't themselves checked against measurements. In 356 oxide cells both constants were a median 2% above those of a method in VASP, whose static constant erred by about 25% against measured oxides. That one was 1.6 to 1.8 times too high for five of nine films with much La or Zr, and only 0.4 to 0.6 of the four highest measured constants, those of Nb₂O₅, SrTa₂O₆, LaLuO₃ and a bismuth borate.", "electronic_dielectric_constant": 2.65, "static_dielectric_constant": 6.66, "mean_born_charges_e": {"Al": 2.75, "Ga": 2.99, "Ge": 3.2, "O": -1.71, "Si": 3.24}}, "run_times": ["r²SCAN+rVV10 relaxation, perturbation theory with a field and Allen–Feldman sums in our DFT code (102 atoms): 586 s on 16 vCPUs (AMD EPYC)."]}